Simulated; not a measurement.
{"material": "amorphous SiO₂/largely crystalline HfO₂ with an oxide layer of 75% Be and 25% Ce", "family": "dipole layers between amorphous silica and largely crystalline hafnia", "design": {"dopant": "Be", "codopant": "Ce", "share": 25}, "added_cations_1e14_per_cm2": {"Be": 5.44, "Ce": 1.81}, "method": "Learned potentials made this structure. NEP89 quenched the two films, and PET-MAD relaxed them, and then, with every mass set to 25 u, melted the middle of the stack at 5000 K, held it at 3200 K for 4.5 ps, cooled it to 1400 K in 9 ps and then to 100 K, and relaxed it. r²SCAN at 500 eV (PAW, Γ point, dipole correction) then relaxed it for up to 12 steps, towards 0.12 eV/Å. Atoms tagged 0 stayed where the potentials put them, and those tagged 2 moved as one body. The undoped stacks' and crystalline oxides' values were calculated beforehand in the DFT code, with the same PAW files. A threshold shift is the vacuum step of a blank, which is the same stack with a layer of HfO₂, less this stack's.", "check_against_measurements": "This method missed its check: for six elements, differences between mean shifts were 0.32 V off, where 0.25 was allowed and predicting no change gives 0.44. That supports a large change's direction, and not its size. The other quantities are unchecked. No measured shift was compared for Be. No measured shift was compared for Ce.", "limits": "There is no silicon channel, gate metal or fixed charge, and the layer was put at the interface by hand. The potentials have no explicit long-range electrostatics. PET-MAD's energies favour large dipoles more than r²SCAN's do, so it probably exaggerates differences between layers. The slab's free faces can set its gap. The melt's height is fixed by an assumed volume for each oxide, which the added thickness mostly repeats.", "note": "This is one small glass. Its step scatters from glass to glass by 0.6 to 1.2 V, depending on the layer, so only the mean of many is a prediction. A state's shares are as the DFT code divides it among the atoms, and another division would give other shares.", "zero_of_the_shifts": "The blank only adds HfO₂ to HfO₂, which should shift nothing, yet its vacuum step lies 0.26 ± 0.05 V from that of the stack with no layer, for an unknown cause. So the zero of these shifts is unsure by about that much, and those from the blank were mostly more negative than the measured ones. This layer's mean shift is negative from the blank and positive from the stack with no layer, so the calculation doesn't show which way it moves a threshold.", "threshold_shift_of_all_cells_V": {"mean": -0.1, "standard_error": 0.067, "cells": 124, "mean_from_the_stack_with_no_layer": 0.153}, "r2SCAN": {"vacuum_step_hafnia_less_silica_eV": -0.558, "slab_gap_eV": 1.138, "highest_filled_state_shares": {"O": 0.95, "Si": 0.0, "Hf": 0.05, "Be": 0.0, "Ce": 0.0}, "lowest_empty_state_shares": {"O": 0.04, "Si": 0.0, "Hf": 0.0, "Be": 0.0, "Ce": 0.95}, "threshold_shift_V": -1.441, "largest_force_left_eV_per_angstrom": 0.086, "dopants": {"Be": {"effective_coordination_number": 2.92, "oxygen_bond_angstrom": 1.55, "share_of_its_oxygens_on_Si": 0.35, "share_of_its_oxygens_on_Hf": 0.82}, "Ce": {"effective_coordination_number": 6.2, "oxygen_bond_angstrom": 2.327, "share_of_its_oxygens_on_Si": 0.47, "share_of_its_oxygens_on_Hf": 0.67}}, "Si_O_Si_bridges": 41, "oxygens_on_one_Si": 14, "O_O_bonds": 0}, "HSE06_on_that_structure": {"vacuum_step_hafnia_less_silica_eV": -0.571, "slab_gap_eV": 2.575}, "structure_from_the_learned_potentials": {"cell_angstrom": [10.5, 10.5, 28.0], "elements": "O O O O Si O O Si O O O Si O O Si O O Si O O O O O O O O O O Si O Si O Si O O Si O Si O O O O Si O Si O O Si O O Si Si Si O O Si O O O O O Si Si O Si Si O Si Si Si O O O O O O O O O O O Hf Hf O Hf Hf O O O O O O O O O O O O O Hf O Hf O Hf O O O Hf O O O O Hf O O O O O Hf O Hf O Hf Hf Hf Hf Hf Hf Hf Hf O O O Hf Hf O O Hf O O O Hf O Hf O O O Be O Ce O Be Ce O O Be O Be Be Be O O", "tags": "101111010100111100110011010010011000100010010101010101110000000101001001112111112221212111222121222222121211122211112212112111112122122222221112111111111111111111", "positions_angstrom": [[1.028, 1.943, 9.822], [8.316, 8.392, 5.395], [8.183, 4.57, 12.796], [1.376, 10.446, 12.091], [2.174, 3.694, 12.537], [6.396, 0.279, 10.306], [6.318, 6.711, 5.216], [4.565, 3.675, 10.453], [1.421, 1.264, 5.47], [8.514, 6.476, 14.53], [6.534, 1.057, 5.895], [5.37, 5.598, 5.908], [3.886, 10.186, 10.14], [4.15, 4.923, 9.488], [8.778, 4.894, 14.278], [0.805, 3.687, 11.679], [9.181, 1.003, 5.536], [1.27, 0.757, 8.767], [9.405, 1.756, 11.525], [10.307, 4.334, 14.372], [0.269, 9.429, 5.671], [5.67, 9.144, 5.703], [7.997, 7.684, 12.098], [3.491, 7.535, 8.997], [2.613, 5.385, 7.511], [5.844, 4.183, 11.31], [7.86, 4.992, 8.072], [8.038, 2.604, 7.253], [6.609, 4.039, 12.761], [3.978, 0.631, 5.671], [2.709, 4.539, 6.127], [9.16, 6.244, 9.989], [3.844, 8.472, 10.289], [3.137, 3.019, 6.424], [5.168, 0.045, 7.968], [8.206, 8.943, 8.295], [1.162, 9.827, 9.534], [0.126, 0.5, 6.054], [1.202, 4.577, 5.534], [2.591, 0.856, 7.84], [2.567, 5.113, 13.083], [9.595, 8.329, 7.716], [6.825, 8.054, 5.977], [7.706, 0.092, 12.831], [2.78, 1.459, 6.339], [4.801, 2.255, 9.609], [8.992, 4.563, 5.733], [9.039, 7.6, 10.83], [10.44, 6.802, 5.742], [7.937, 4.281, 15.565], [10.389, 5.257, 6.215], [1.2, 9.234, 11.056], [3.793, 6.082, 8.352], [10.448, 8.223, 11.268], [9.482, 3.646, 9.781], [0.776, 4.652, 15.634], [3.939, 5.173, 5.239], [8.042, 10.459, 7.73], [7.034, 8.044, 7.606], [0.086, 0.824, 7.666], [4.993, 6.322, 7.308], [9.786, 8.22, 6.101], [7.77, 4.099, 6.723], [8.215, 8.755, 9.916], [9.235, 4.966, 8.942], [5.08, 0.647, 9.461], [6.305, 4.276, 6.064], [5.329, 0.082, 6.345], [10.395, 2.714, 10.753], [7.97, 1.132, 6.618], [10.423, 5.112, 7.85], [2.56, 8.334, 11.27], [8.089, 1.317, 15.289], [9.68, 2.099, 17.082], [5.804, 7.058, 22.73], [6.916, 5.076, 18.038], [9.623, 3.684, 19.125], [9.983, 0.077, 19.154], [4.637, 10.454, 19.049], [5.086, 6.925, 19.155], [8.566, 1.806, 20.967], [1.846, 8.803, 22.356], [4.433, 0.055, 21.257], [1.659, 3.454, 18.728], [9.68, 3.556, 21.257], [8.313, 3.646, 17.465], [5.845, 5.301, 20.774], [5.191, 10.005, 12.992], [3.397, 7.396, 14.584], [7.318, 9.994, 18.704], [8.246, 7.052, 22.782], [2.994, 0.054, 22.78], [3.318, 5.305, 20.968], [1.548, 8.615, 16.91], [0.553, 7.056, 22.728], [4.559, 1.887, 14.289], [5.804, 3.554, 22.732], [0.596, 8.802, 20.771], [2.994, 3.554, 22.784], [1.846, 5.304, 22.356], [8.245, 0.054, 22.78], [7.098, 8.803, 22.357], [6.341, 7.834, 14.252], [1.847, 1.802, 22.356], [9.785, 7.076, 19.031], [0.595, 5.305, 20.77], [5.702, 10.347, 15.78], [8.893, 8.96, 18.222], [4.576, 8.211, 16.768], [3.317, 1.806, 20.968], [8.568, 8.804, 20.967], [8.566, 5.305, 20.966], [6.485, 0.984, 14.342], [2.114, 2.424, 13.609], [3.39, 3.156, 11.504], [1.959, 3.577, 16.02], [8.245, 3.556, 22.784], [5.844, 1.796, 20.774], [3.295, 4.104, 17.745], [0.594, 1.795, 20.772], [2.79, 7.214, 16.612], [2.198, 5.915, 18.09], [7.097, 1.802, 22.358], [5.749, 8.739, 18.453], [4.702, 8.969, 14.798], [0.384, 5.391, 18.739], [0.475, 1.758, 18.527], [2.914, 1.716, 15.524], [4.432, 3.555, 21.26], [5.411, 1.745, 18.619], [2.994, 7.054, 22.782], [5.845, 8.802, 20.774], [3.005, 10.35, 14.608], [9.683, 0.055, 21.255], [7.097, 5.304, 22.358], [3.317, 8.804, 20.967], [0.554, 3.556, 22.726], [4.432, 7.056, 21.257], [5.804, 0.055, 22.73], [0.553, 0.054, 22.728], [1.562, 0.836, 17.011], [6.659, 9.35, 11.659], [7.05, 2.227, 17.807], [9.683, 7.055, 21.255], [5.255, 8.089, 10.908], [1.558, 6.037, 15.325], [4.298, 5.435, 16.576], [6.005, 5.638, 19.194], [9.717, 9.932, 16.626], [3.298, 0.732, 12.594], [6.914, 2.422, 12.824], [8.148, 1.502, 12.278], [6.28, 6.054, 15.904], [4.061, 2.266, 17.094], [5.892, 4.838, 13.966], [0.832, 9.927, 16.76], [10.242, 4.884, 16.877], [2.569, 6.196, 14.095], [9.108, 0.876, 16.271], [7.676, 7.362, 13.627], [4.631, 3.591, 19.166], [7.304, 7.813, 17.427]]}, "structure_after_r2SCAN": {"cell_angstrom": [10.5, 10.5, 28.0], "elements": "O O O O Si O O Si O O O Si O O Si O O Si O O O O O O O O O O Si O Si O Si O O Si O Si O O O O Si O Si O O Si O O Si Si Si O O Si O O O O O Si Si O Si Si O Si Si Si O O O O O O O O O O O Hf Hf O Hf Hf O O O O O O O O O O O O O Hf O Hf O Hf O O O Hf O O O O Hf O O O O O Hf O Hf O Hf Hf Hf Hf Hf Hf Hf Hf O O O Hf Hf O O Hf O O O Hf O Hf O O O Be O Ce O Be Ce O O Be O Be Be Be O O", "tags": "101111010100111100110011010010011000100010010101010101110000000101001001112111112221212111222121222222121211122211112212112111112122122222221112111111111111111111", "positions_angstrom": [[1.05, 1.95, 9.808], [8.316, 8.392, 5.395], [8.266, 4.566, 12.664], [1.384, 10.451, 12.048], [2.201, 3.702, 12.445], [6.411, 0.229, 10.312], [6.318, 6.711, 5.216], [4.608, 3.665, 10.404], [1.421, 1.264, 5.47], [8.585, 6.426, 14.458], [6.534, 1.057, 5.895], [5.37, 5.598, 5.908], [3.896, 10.179, 10.115], [4.186, 4.92, 9.462], [8.869, 4.855, 14.152], [0.837, 3.751, 11.583], [9.181, 1.003, 5.536], [1.27, 0.757, 8.767], [9.471, 1.76, 11.529], [10.415, 4.332, 14.21], [0.269, 9.429, 5.671], [5.67, 9.144, 5.703], [8.048, 7.646, 12.069], [3.475, 7.537, 8.978], [2.613, 5.385, 7.511], [5.901, 4.146, 11.248], [7.86, 4.992, 8.072], [8.038, 2.604, 7.253], [6.693, 4.031, 12.684], [3.978, 0.631, 5.671], [2.709, 4.539, 6.127], [9.186, 6.235, 9.978], [3.855, 8.47, 10.262], [3.137, 3.019, 6.424], [5.168, 0.045, 7.968], [8.206, 8.943, 8.295], [1.172, 9.815, 9.509], [0.126, 0.5, 6.054], [1.202, 4.577, 5.534], [2.591, 0.856, 7.84], [2.615, 5.117, 12.99], [9.595, 8.329, 7.716], [6.825, 8.054, 5.977], [7.759, 0.062, 12.766], [2.78, 1.459, 6.339], [4.852, 2.234, 9.586], [8.992, 4.563, 5.733], [9.075, 7.591, 10.807], [10.44, 6.802, 5.742], [8.06, 4.16, 15.404], [10.389, 5.257, 6.215], [1.222, 9.229, 11.032], [3.793, 6.082, 8.352], [10.485, 8.204, 11.237], [9.464, 3.623, 9.75], [0.878, 4.588, 15.491], [3.939, 5.173, 5.239], [8.042, 10.459, 7.73], [7.034, 8.044, 7.606], [0.086, 0.824, 7.666], [4.993, 6.322, 7.308], [9.786, 8.22, 6.101], [7.77, 4.099, 6.723], [8.241, 8.748, 9.911], [9.235, 4.966, 8.942], [5.116, 0.626, 9.46], [6.305, 4.276, 6.064], [5.329, 0.082, 6.345], [10.415, 2.733, 10.722], [7.97, 1.132, 6.618], [10.423, 5.112, 7.85], [2.583, 8.337, 11.255], [8.129, 1.185, 15.231], [9.833, 1.921, 16.894], [5.995, 6.849, 22.56], [7.086, 4.892, 17.876], [9.784, 3.455, 18.946], [10.174, -0.127, 18.96], [4.82, 10.256, 18.886], [5.282, 6.716, 18.961], [8.757, 1.597, 20.797], [2.037, 8.594, 22.186], [4.624, -0.154, 21.087], [1.817, 3.291, 18.555], [9.871, 3.347, 21.087], [8.464, 3.438, 17.269], [6.036, 5.092, 20.604], [5.237, 9.996, 12.94], [3.46, 7.375, 14.493], [7.543, 9.753, 18.535], [8.437, 6.843, 22.612], [3.185, -0.155, 22.61], [3.508, 5.096, 20.798], [1.713, 8.518, 16.863], [0.744, 6.847, 22.558], [4.58, 1.867, 14.097], [5.995, 3.345, 22.562], [0.787, 8.593, 20.601], [3.185, 3.345, 22.614], [2.037, 5.095, 22.186], [8.436, -0.156, 22.61], [7.289, 8.594, 22.187], [6.428, 7.879, 14.151], [2.038, 1.593, 22.186], [9.943, 6.881, 18.86], [0.786, 5.096, 20.6], [5.639, 10.393, 15.72], [9.129, 8.764, 18.042], [4.754, 8.082, 16.646], [3.508, 1.596, 20.798], [8.759, 8.594, 20.797], [8.757, 5.096, 20.796], [6.523, 0.946, 14.256], [2.13, 2.41, 13.481], [3.415, 3.16, 11.42], [2.063, 3.518, 15.869], [8.436, 3.347, 22.614], [6.035, 1.587, 20.604], [3.45, 4.003, 17.623], [0.785, 1.586, 20.602], [2.935, 7.106, 16.538], [2.324, 5.782, 17.98], [7.288, 1.593, 22.188], [5.94, 8.568, 18.349], [4.754, 8.932, 14.714], [0.525, 5.194, 18.589], [0.602, 1.616, 18.386], [2.97, 1.66, 15.412], [4.622, 3.346, 21.09], [5.515, 1.573, 18.42], [3.185, 6.845, 22.612], [6.036, 8.593, 20.604], [3.034, 10.315, 14.455], [9.874, -0.154, 21.085], [7.288, 5.095, 22.188], [3.508, 8.595, 20.797], [0.745, 3.347, 22.556], [4.623, 6.847, 21.087], [5.995, -0.154, 22.56], [0.744, -0.155, 22.558], [1.696, 0.721, 16.854], [6.688, 9.283, 11.661], [7.188, 2.059, 17.714], [9.874, 6.846, 21.085], [5.268, 8.073, 10.864], [1.645, 5.993, 15.254], [4.424, 5.339, 16.452], [6.183, 5.428, 19.042], [9.88, 9.775, 16.421], [3.33, 0.742, 12.495], [7.003, 2.417, 12.798], [8.212, 1.477, 12.253], [6.443, 6.004, 15.884], [4.181, 2.176, 16.92], [6.005, 4.846, 13.885], [0.984, 9.808, 16.617], [10.337, 4.742, 16.732], [2.62, 6.186, 14.017], [9.234, 0.703, 16.109], [7.742, 7.336, 13.584], [4.802, 3.428, 18.997], [7.469, 7.608, 17.226]]}, "run_times": ["melt and quench of 2 cells with the learned potential PET-MAD, 64 runs (162 atoms): 1,854 to 4,591 s each on 4 vCPUs (AMD EPYC, Intel Xeon).", "r²SCAN relaxation, 128 runs (162 atoms): 320 to 6,192 s each on 16 vCPUs (AMD EPYC, Intel Xeon).", "HSE06 single point, 4 runs (162 atoms): 455 to 1,738 s each on 16 vCPUs (AMD EPYC, Intel Xeon)."]}